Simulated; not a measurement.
{"formula": "La8RhIr3Au4", "space_group": "R-3m", "property": "relaxed structure and formation energy", "method": {"name": "r²SCAN", "program": "our DFT code", "known_error": "On alloys and other crystals with few anions or none in our tests, it missed measured formation enthalpies by 0.05 eV per atom and volumes by 1.5% on average. Its competing phases and elements may have used any of our builds. Put on one zero, their energies agreed within 0.13 meV per atom in nine of ten, but about one magnetic run in fifty ended in another state."}, "notes": ["A learned potential took the relaxation's first steps, and DFT finished it. No distortion of lower symmetry was looked for, except any that an order of spins or orbitals brings, so the crystal may be unstable against one.", "The values with spin–orbit coupling rest on a further run, with no atom moved. All the others leave it out. In our tests on six compounds, our DFT code and VASP differed by 0.01 eV per atom on average in the coupling's effect on the formation energy.", "The hull is built from a list of measured and predicted phases of these elements, in the same method. Most of those were relaxed by a learned potential and then loosely by DFT, which in a few left the potential's cell as it was.", "In our tests the cohesive energies of 22 transition metals missed by 0.4 eV per atom on average, and a compound carries its elements' errors in proportion.", "The states at the Fermi level are averaged over about 0.1 eV.", "A label such as La1 counts that element's sites, in the structure's order.", "The formation energy is relative to double hcp La, fcc Rh, fcc Ir and fcc Au.", "Our list of phases has no other structure of this formula, so none was compared."], "values": {"formation_energy_eV_per_atom": -0.847, "energy_above_hull_meV_per_atom": 39, "cohesive_energy_eV_per_atom": 5.34, "band_gap_eV": 0.0, "states_at_fermi_level_per_eV_per_atom": 0.43, "unenhanced_sommerfeld_coefficient_mJ_per_K2_per_mol_of_atoms": 1.01, "density_g_per_cm3": 9.59, "volume_Å3_per_atom": 27.91, "magnetic_order": "none", "formation_energy_with_spin_orbit_eV_per_atom": -0.821, "band_gap_with_spin_orbit_eV": 0.0, "states_at_fermi_level_with_spin_orbit_per_eV_per_atom": 0.39, "dimensions_of_bonding": 3, "is_polar": false, "nearest_neighbours_Å": {"La–Ir": 2.9, "La–Rh": 2.91, "La–Au": 3.17}, "neighbours": {"La1": "3 Ir at 2.90 Å and 3 Au at 3.18 Å", "La2": "2 Ir at 2.90 Å, 1 Rh at 2.91 Å and 3 Au (1 at 3.17 and 2 at 3.18 Å)", "Rh": "6 La at 2.91 Å [octahedron, angles 86 to 94°]", "Ir": "6 La at 2.90 Å [octahedron, angles 86 to 94°]", "Au1": "6 La at 3.17 Å [octahedron, angles 83 to 97°]", "Au2": "6 La at 3.18 Å [octahedron, angles 83 to 97°]"}, "shortest_distances_of_other_pairs_Å": {"La–La": 3.97}, "lowest_mixture_of_other_formulas": [{"formula": "La2IrAu", "space_group": "C2/m", "share_of_atoms": 0.75, "formation_energy_eV_per_atom": -0.896, "structure_is_from": "our own calculations"}, {"formula": "LaAu", "space_group": "Cmcm", "share_of_atoms": 0.125, "formation_energy_eV_per_atom": -0.9, "structure_is_from": "the Materials Project"}, {"formula": "LaRh", "space_group": "P6_3/mmc", "share_of_atoms": 0.125, "formation_energy_eV_per_atom": -0.812, "structure_is_from": "Alexandria"}], "energy_above_that_mixture_meV_per_atom": 39}, "structure": {"cell": {"a": 8.462, "c": 21.608}, "sites": [["La", "6c", 0, 0, 0.2609], ["La", "18h", 0.1661, 0.8339, 0.5941], ["Rh", "3a", 0, 0, 0], ["Ir", "9e", 0.5, 0, 0], ["Au", "3b", 0, 0, 0.5], ["Au", "9d", 0.5, 0, 0.5]], "relaxed_in": "r²SCAN", "before_relaxation": {"source": "a calculated one from the Alexandria database", "space_group": "R-3m", "cell": {"a": 8.485, "c": 21.743}, "sites": [["La", "6c", 0, 0, 0.2609], ["La", "18h", 0.1659, 0.8341, 0.5941], ["Rh", "3a", 0, 0, 0], ["Ir", "9e", 0.5, 0, 0], ["Au", "3b", 0, 0, 0.5], ["Au", "9d", 0.5, 0, 0.5]]}}, "notes_on_the_results": {"notes": ["No lower state came from starting with parallel spins."]}, "run_times": {"relaxation_and_ground_state": ["The learned potential PET-MAD, first guess at the structure, which DFT may not use (16 atoms): 13 s on 4 vCPUs (AMD EPYC).", "Our DFT code, r²SCAN single point, 2 runs (16 atoms): 11 s (108 k-points, light settings) and 14 s (3×3×3 k-mesh, spin-polarised) on 4 vCPUs (AMD EPYC).", "Our DFT code, r²SCAN single point, 3 runs (16 atoms): from 13 s (108 k-points, spin-polarised, light settings) to 36 s (8×8×8 k-mesh) on 16 vCPUs (Intel Xeon), summing to 63 s.", "Our DFT code, r²SCAN relaxation (16 atoms, 108 k-points, 5 steps): 12 s on 16 vCPUs (Intel Xeon).", "Our DFT code, r²SCAN single point with band energies (16 atoms, 5×5×5 k-mesh, bands at 65 k-points): 24 s on 16 vCPUs (Intel Xeon).", "Our DFT code, r²SCAN single point with density of states (16 atoms, 50 k-points, 400-point k-mesh for the density of states): 22 s on 16 vCPUs (Intel Xeon).", "Our DFT code, r²SCAN+SOC single point with density of states (16 atoms, 50 k-points, 400-point k-mesh for the density of states): 75 s on 16 vCPUs (Intel Xeon).", "Together these used 55 vCPU-minutes."]}}